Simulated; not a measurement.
{"formula": "CaO", "space_group": "Fm-3m", "property": "Seebeck coefficient against doping and temperature", "of": {"carriers": "electrons"}, "method": {"name": "Boltzmann equation at a constant relaxation time, on HSE06's bands with spin–orbit coupling, as our own script fitted them to its levels and r²SCAN's", "program": "The DFT code and BoltzTraP2 26.3.1", "known_error": "In our only tests with gaps over 1 eV in r²SCAN, on three oxides and TiCoSb, whose gaps reach 2.2 eV, it fell short of all 14 measured coefficients, typically by a third."}, "notes": ["BoltzTraP2 interpolated the bands from 144 k-points that symmetry leaves distinct, and misses further points near the edges by about 1 meV.", "Each mass is that of one parabolic band with as many electrons and the same conductivity or Seebeck coefficient.", "While one sign of carrier conducts, the coefficient depends on how the relaxation time changes with energy, and not on its length. The second set of values has scattering in proportion to the density of states, which in doped crystals missed measurements by more, nearly always falling short, and sometimes had the wrong sign.", "The highest power factor is sought among the dopings of 10¹⁷ to 10²¹ per cm³ that give the coefficient the carriers' own sign, and leave the Fermi level within 0.5 eV of the gap.", "Doping only moves the Fermi level in the static crystal's bands, which is crude at 10²¹ per cm³. Phonon drag and polarons are left out, and whether the crystal can be so doped or so heated isn't calculated.", "The remaining notes are on the crystal's structure and ground state.", "The gap in r²SCAN is typically 20 to 30% too narrow, by our tests."], "values": {"net_doping_per_cm3": [1e+18, 1e+19, 1e+20, 1e+21], "seebeck_coefficient_microvolt_per_K": {"300 K": [-526, -329, -148, -39], "600 K": [-615, -418, -226, -75], "900 K": [-668, -470, -275, -107]}, "seebeck_coefficient_with_scattering_by_density_of_states_microvolt_per_K": {"300 K": [-478, -283, -112, -24], "600 K": [-569, -372, -184, -50], "900 K": [-621, -424, -231, -75]}, "conductivity_over_relaxation_time_1e18_per_ohm_m_s": {"300 K": [0.051, 0.51, 5.1, 49], "600 K": [0.05, 0.5, 5.0, 48], "900 K": [0.05, 0.5, 5.0, 48]}, "fermi_level_above_the_conduction_band_bottom_eV": {"300 K": [-0.09, -0.03, 0.05, 0.28], "600 K": [-0.24, -0.12, 0.02, 0.27], "900 K": [-0.41, -0.23, -0.04, 0.25]}, "conductivity_mass_in_electron_masses": {"300 K": [0.55, 0.55, 0.55, 0.58], "600 K": [0.56, 0.56, 0.56, 0.58], "900 K": [0.57, 0.57, 0.57, 0.59]}, "seebeck_mass_in_electron_masses": {"300 K": [1.3, 1.3, 1.3, 1.3], "600 K": [1.3, 1.3, 1.3, 1.3], "900 K": [1.3, 1.3, 1.3, 1.3]}, "highest_power_factor_over_relaxation_time_1e10_W_per_m_K2_s": {"300 K": 11, "600 K": 31, "900 K": 56}, "doping_at_that_power_factor_per_cm3": {"300 K": 1e+20, "600 K": 4e+20, "900 K": 7e+20}, "seebeck_coefficient_at_that_power_factor_microvolt_per_K": {"300 K": -130, "600 K": -133, "900 K": -133}, "gap_of_these_bands_eV": 5.3}, "structure": {"cell": {"a": 4.795}, "sites": [["Ca", "4a", 0, 0, 0], ["O", "4b", 0.5, 0.5, 0.5]], "relaxed_in": "r²SCAN", "starting_structure": "a measured one from the Crystallography Open Database"}, "ground_state": {"method": "r²SCAN", "program": "dft", "energy_above_hull_meV_per_atom": 0, "magnetic_order": "none"}, "notes_on_the_results": {"notes": ["The bands are r²SCAN's, corrected by a fit to HSE06's own levels at 64 k-points. Near the edges the fit misses a point that is left out of it by about 2 meV, on average.", "The bands have a gap of 5.30 eV, against a gap of 4.19 eV in r²SCAN with spin–orbit coupling.", "Within 0.3 eV of their bottom, the conduction bands have minima at X (3 valleys). Valleys with a barrier of under 15 meV between them count as one."]}, "run_times": {"this_property": ["r²SCAN+SOC single point with band energies, 5 runs (2 atoms, 7×7×7 k-mesh): from 2 s (bands at 3 k-points) to 7 s (bands at 88 k-points) on 4 vCPUs, summing to 23 s.", "Gaussian-process model of a hybrid's correction to the bands, 3 runs: 1 to 2 s each on 4 vCPUs (Intel Xeon), summing to 4 s.", "HSE06+SOC single point with band energies, 2 runs (2 atoms, 6×6×6 k-mesh, light settings): 29 s (bands at 20 k-points) and 32 s (bands at 28 k-points) on 16 vCPUs (AMD EPYC).", "BoltzTraP2, band interpolation and Boltzmann transport (2 atoms, 4 bands, 144 irreducible k-points): 13 s on 4 vCPUs (Intel Xeon).", "BoltzTraP2, band interpolation and search for valleys (2 atoms, 4 bands, 144 irreducible k-points): 7 s on 4 vCPUs (Intel Xeon).", "Together these used 19 vCPU-minutes."]}}